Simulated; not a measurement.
{"material": "amorphous B₀.₇Y₀.₃O₁.₅ on GaN", "family": "amorphous insulators on GaN and silicon carbide", "design": {"channel": "GaN", "host": "B", "guest": "Y", "share": 0.3, "nitrogen": 0}, "what": "one periodic stack of amorphous B₀.₇Y₀.₃O₁.₅ and GaN(0001), with two interfaces", "formula": "Ga120Y15B35H18N120O84", "method": "Quenched from the melt with the learned potential PET-MAD, and partly relaxed in r²SCAN with the channel's inner planes held. The barriers use this stack's line-up, HSE06 edges for the channel, and dielectric-dependent PBE0 edges for the vibrating glass. The channel is two mirrored halves, whose backs are capped with hydrogen and face each other across a gap.", "check_against_measurements": {"summary": "Barriers for holes were compared with 18 photoemission values from three groups, mostly of simple oxides on GaN. A change of insulator within one group's values was 0.63 eV off, against 1.03 eV for predicting no change, but among the metal oxides alone it was hardly better than predicting no change. Barriers for electrons failed the same check (1.6 eV off, no better than no change), and oxynitrides, the interface's own dipole and the other properties are unchecked.", "properties": {"barrier for holes": {"bar": "missed, with an error in a change of 0.63 eV, where 0.5 was allowed and predicting no change gives 1.03", "least_change_taken_as_resolved": "0.65 eV"}}, "failed": {"barrier for electrons": "an error in a change of 1.63 eV, against a bar of 0.50 and 1.60 for predicting no change"}}, "known_limit": "Against 12 measured cases on GaN and SiC, ten of this method's conduction edges were within about 0.8 eV, as often high as low. MgO's was about 3 eV too low, and that of an oxide of Al and Ti 1.5 eV too high. So a change in the barrier for electrons between insulators was no better than predicting none.", "caveats": ["By our own rule, a cell is partly crystallised if its cations' strongest Bragg peak is over half a perfect crystal's. Glassy ones have 0.15 to 0.4 of it, and some lie between.", "The hybrid's gaps of these glasses can miss those of real films by about 2 eV either way. Silica's is 9.9 eV against a measured 8.9 (Afanas'ev and Stesmans, 2000), and MgO's barriers on GaN are 2.3 eV for holes and 0.1 for electrons, against a measured 1.2 and 2.8 (Supardan and colleagues, 2019)."], "quench_ps": 13.8, "partly_crystallised": false, "strongest_bragg_peak_of_the_cations": 0.124, "barriers_ev": {"electrons": 2.96, "holes": 1.987}, "r2scan_gap_at_one_k_point_ev": 2.237, "largest_force_left_ev_angstrom": 0.102, "structure_from_learned_potential": {"lattice_angstrom": [[9.567, 5.524, 0.0], [-9.567, 5.524, 0.0], [0.0, 0.0, 47.037]], "sites_fractional": [["Ga", 0.9927, 0.4954, 0.5976], ["Ga", 0.1649, 0.8343, 0.5969], ["Ga", 0.9961, 0.9984, 0.5939], ["Ga", 0.1646, 0.3306, 0.5958], ["Ga", 0.3292, 0.6633, 0.5964], ["Ga", 0.3312, 0.1683, 0.5965], ["Ga", 0.4964, 0.5057, 0.5995], ["Ga", 0.6633, 0.8338, 0.5883], ["Ga", 0.497, 0.0042, 0.5971], ["Ga", 0.6719, 0.3383, 0.5979], ["Ga", 0.8212, 0.6567, 0.5977], ["Ga", 0.8284, 0.1614, 0.5964], ["N", 0.1617, 0.665, 0.5844], ["N", 0.3304, 0.0005, 0.5818], ["N", 0.1648, 0.1634, 0.5819], ["N", 0.3292, 0.4975, 0.5822], ["N", 0.4961, 0.836, 0.5833], ["N", 0.5008, 0.3381, 0.5856], ["N", 0.6612, 0.6662, 0.5822], ["N", 0.8307, 0.9982, 0.5802], ["N", 0.6639, 0.1646, 0.5828], ["N", 0.8324, 0.5001, 0.5818], ["N", 0.9923, 0.8259, 0.5844], ["N", 0.9962, 0.3292, 0.5835], ["Ga", 0.1652, 0.6661, 0.5421], ["Ga", 0.333, 0.0003, 0.5411], ["Ga", 0.1675, 0.1668, 0.5408], ["Ga", 0.3332, 0.4994, 0.5414], ["Ga", 0.4974, 0.8341, 0.5407], ["Ga", 0.5007, 0.3344, 0.5426], ["Ga", 0.666, 0.6643, 0.5406], ["Ga", 0.8344, 0.0016, 0.5394], ["Ga", 0.6662, 0.1664, 0.5416], ["Ga", 0.8333, 0.4995, 0.5412], ["Ga", 0.9988, 0.8311, 0.5419], ["Ga", 0.9998, 0.3332, 0.5418], ["N", 0.0, 0.5, 0.5277], ["N", 0.1667, 0.8333, 0.5277], ["N", 0.0, 0.0, 0.5277], ["N", 0.1667, 0.3333, 0.5277], ["N", 0.3333, 0.6667, 0.5277], ["N", 0.3333, 0.1667, 0.5277], ["N", 0.5, 0.5, 0.5277], ["N", 0.6667, 0.8333, 0.5277], ["N", 0.5, 0.0, 0.5277], ["N", 0.6667, 0.3333, 0.5277], ["N", 0.8333, 0.6667, 0.5277], ["N", 0.8333, 0.1667, 0.5277], ["Ga", 0.0, 0.5, 0.4861], ["Ga", 0.1667, 0.8333, 0.4861], ["Ga", 0.0, 0.0, 0.4861], ["Ga", 0.1667, 0.3333, 0.4861], ["Ga", 0.3333, 0.6667, 0.4861], ["Ga", 0.3333, 0.1667, 0.4861], ["Ga", 0.5, 0.5, 0.4861], ["Ga", 0.6667, 0.8333, 0.4861], ["Ga", 0.5, 0.0, 0.4861], ["Ga", 0.6667, 0.3333, 0.4861], ["Ga", 0.8333, 0.6667, 0.4861], ["Ga", 0.8333, 0.1667, 0.4861], ["N", 0.1667, 0.6667, 0.4725], ["N", 0.3333, 1.0, 0.4725], ["N", 0.1667, 0.1667, 0.4725], ["N", 0.3333, 0.5, 0.4725], ["N", 0.5, 0.8333, 0.4725], ["N", 0.5, 0.3333, 0.4725], ["N", 0.6667, 0.6667, 0.4725], ["N", 0.8333, 1.0, 0.4725], ["N", 0.6667, 0.1667, 0.4725], ["N", 0.8333, 0.5, 0.4725], ["N", 0.0, 0.8333, 0.4725], ["N", 1.0, 0.3333, 0.4725], ["Ga", 0.1667, 0.6667, 0.4309], ["Ga", 0.3333, 1.0, 0.4309], ["Ga", 0.1667, 0.1667, 0.4309], ["Ga", 0.3333, 0.5, 0.4309], ["Ga", 0.5, 0.8333, 0.4309], ["Ga", 0.5, 0.3333, 0.4309], ["Ga", 0.6667, 0.6667, 0.4309], ["Ga", 0.8333, 1.0, 0.4309], ["Ga", 0.6667, 0.1667, 0.4309], ["Ga", 0.8333, 0.5, 0.4309], ["Ga", 0.0, 0.8333, 0.4309], ["Ga", 1.0, 0.3333, 0.4309], ["N", 0.0, 0.5, 0.4172], ["N", 0.1667, 0.8333, 0.4172], ["N", 0.0, 0.0, 0.4172], ["N", 0.1667, 0.3333, 0.4172], ["N", 0.3333, 0.6667, 0.4172], ["N", 0.3333, 0.1667, 0.4172], ["N", 0.5, 0.5, 0.4172], ["N", 0.6667, 0.8333, 0.4172], ["N", 0.5, 0.0, 0.4172], ["N", 0.6667, 0.3333, 0.4172], ["N", 0.8333, 0.6667, 0.4172], ["N", 0.8333, 0.1667, 0.4172], ["Ga", 0.0, 0.5, 0.3756], ["Ga", 0.1667, 0.8333, 0.3756], ["Ga", 0.0, 0.0, 0.3756], ["Ga", 0.1667, 0.3333, 0.3756], ["Ga", 0.3333, 0.6667, 0.3756], ["Ga", 0.3333, 0.1667, 0.3756], ["Ga", 0.5, 0.5, 0.3756], ["Ga", 0.6667, 0.8333, 0.3756], ["Ga", 0.5, 0.0, 0.3756], ["Ga", 0.6667, 0.3333, 0.3756], ["Ga", 0.8333, 0.6667, 0.3756], ["Ga", 0.8333, 0.1667, 0.3756], ["N", 0.1667, 0.6667, 0.362], ["N", 0.3333, 1.0, 0.362], ["N", 0.1667, 0.1667, 0.362], ["N", 0.3333, 0.5, 0.362], ["N", 0.5, 0.8333, 0.362], ["N", 0.5, 0.3333, 0.362], ["N", 0.6667, 0.6667, 0.362], ["N", 0.8333, 1.0, 0.362], ["N", 0.6667, 0.1667, 0.362], ["N", 0.8333, 0.5, 0.362], ["N", 0.0, 0.8333, 0.362], ["N", 1.0, 0.3333, 0.362], ["H", 0.3333, 1.0, 0.3403], ["H", 0.1667, 0.1667, 0.3403], ["H", 0.3333, 0.5, 0.3403], ["H", 0.5, 0.8333, 0.3403], ["H", 0.6667, 0.6667, 0.3403], ["H", 0.6667, 0.1667, 0.3403], ["H", 0.8333, 0.5, 0.3403], ["H", 0.0, 0.8333, 0.3403], ["H", 1.0, 0.3333, 0.3403], ["Ga", 0.0033, 0.4963, 0.9987], ["Ga", 0.1691, 0.8306, 0.001], ["Ga", 0.0017, 0.9958, 0.0015], ["Ga", 0.1707, 0.3314, 0.9981], ["Ga", 0.3388, 0.671, 0.9985], ["Ga", 0.3398, 0.1652, 1.0], ["Ga", 0.5032, 0.4976, 0.0004], ["Ga", 0.6662, 0.8303, 0.9987], ["Ga", 0.4999, 0.9948, 0.9987], ["Ga", 0.6738, 0.3323, 0.0024], ["Ga", 0.8366, 0.6659, 0.0016], ["Ga", 0.8401, 0.1605, 0.9989], ["N", 0.1684, 0.6632, 0.013], ["N", 0.3361, 0.9987, 0.0134], ["N", 0.1715, 0.1645, 0.0125], ["N", 0.337, 0.5016, 0.0121], ["N", 0.5029, 0.8334, 0.0141], ["N", 0.5038, 0.3313, 0.0151], ["N", 0.6683, 0.6635, 0.0132], ["N", 0.835, 0.9943, 0.0143], ["N", 0.6702, 0.1617, 0.012], ["N", 0.8387, 0.4998, 0.014], ["N", 0.0023, 0.8307, 0.0157], ["N", 0.0041, 0.3305, 0.0133], ["Ga", 0.1669, 0.6657, 0.0546], ["Ga", 0.334, 0.0001, 0.055], ["Ga", 0.1675, 0.1668, 0.0547], ["Ga", 0.3336, 0.5006, 0.0543], ["Ga", 0.5004, 0.8333, 0.0549], ["Ga", 0.5002, 0.3332, 0.0558], ["Ga", 0.6669, 0.6668, 0.0549], ["Ga", 0.8331, 0.999, 0.0551], ["Ga", 0.6671, 0.1649, 0.0545], ["Ga", 0.8348, 0.5005, 0.0554], ["Ga", 0.0004, 0.8332, 0.0561], ["Ga", 0.0006, 0.3329, 0.0545], ["N", 0.0, 0.5, 0.0688], ["N", 0.1667, 0.8333, 0.0688], ["N", 0.0, 0.0, 0.0688], ["N", 0.1667, 0.3333, 0.0688], ["N", 0.3333, 0.6667, 0.0688], ["N", 0.3333, 0.1667, 0.0688], ["N", 0.5, 0.5, 0.0688], ["N", 0.6667, 0.8333, 0.0688], ["N", 0.5, 0.0, 0.0688], ["N", 0.6667, 0.3333, 0.0688], ["N", 0.8333, 0.6667, 0.0688], ["N", 0.8333, 0.1667, 0.0688], ["Ga", 0.0, 0.5, 0.1104], ["Ga", 0.1667, 0.8333, 0.1104], ["Ga", 0.0, 0.0, 0.1104], ["Ga", 0.1667, 0.3333, 0.1104], ["Ga", 0.3333, 0.6667, 0.1104], ["Ga", 0.3333, 0.1667, 0.1104], ["Ga", 0.5, 0.5, 0.1104], ["Ga", 0.6667, 0.8333, 0.1104], ["Ga", 0.5, 0.0, 0.1104], ["Ga", 0.6667, 0.3333, 0.1104], ["Ga", 0.8333, 0.6667, 0.1104], ["Ga", 0.8333, 0.1667, 0.1104], ["N", 0.1667, 0.6667, 0.124], ["N", 0.3333, 1.0, 0.124], ["N", 0.1667, 0.1667, 0.124], ["N", 0.3333, 0.5, 0.124], ["N", 0.5, 0.8333, 0.124], ["N", 0.5, 0.3333, 0.124], ["N", 0.6667, 0.6667, 0.124], ["N", 0.8333, 1.0, 0.124], ["N", 0.6667, 0.1667, 0.124], ["N", 0.8333, 0.5, 0.124], ["N", 0.0, 0.8333, 0.124], ["N", 1.0, 0.3333, 0.124], ["Ga", 0.1667, 0.6667, 0.1656], ["Ga", 0.3333, 1.0, 0.1656], ["Ga", 0.1667, 0.1667, 0.1656], ["Ga", 0.3333, 0.5, 0.1656], ["Ga", 0.5, 0.8333, 0.1656], ["Ga", 0.5, 0.3333, 0.1656], ["Ga", 0.6667, 0.6667, 0.1656], ["Ga", 0.8333, 1.0, 0.1656], ["Ga", 0.6667, 0.1667, 0.1656], ["Ga", 0.8333, 0.5, 0.1656], ["Ga", 0.0, 0.8333, 0.1656], ["Ga", 1.0, 0.3333, 0.1656], ["N", 0.0, 0.5, 0.1793], ["N", 0.1667, 0.8333, 0.1793], ["N", 0.0, 0.0, 0.1793], ["N", 0.1667, 0.3333, 0.1793], ["N", 0.3333, 0.6667, 0.1793], ["N", 0.3333, 0.1667, 0.1793], ["N", 0.5, 0.5, 0.1793], ["N", 0.6667, 0.8333, 0.1793], ["N", 0.5, 0.0, 0.1793], ["N", 0.6667, 0.3333, 0.1793], ["N", 0.8333, 0.6667, 0.1793], ["N", 0.8333, 0.1667, 0.1793], ["Ga", 0.0, 0.5, 0.2209], ["Ga", 0.1667, 0.8333, 0.2209], ["Ga", 0.0, 0.0, 0.2209], ["Ga", 0.1667, 0.3333, 0.2209], ["Ga", 0.3333, 0.6667, 0.2209], ["Ga", 0.3333, 0.1667, 0.2209], ["Ga", 0.5, 0.5, 0.2209], ["Ga", 0.6667, 0.8333, 0.2209], ["Ga", 0.5, 0.0, 0.2209], ["Ga", 0.6667, 0.3333, 0.2209], ["Ga", 0.8333, 0.6667, 0.2209], ["Ga", 0.8333, 0.1667, 0.2209], ["N", 0.1667, 0.6667, 0.2345], ["N", 0.3333, 1.0, 0.2345], ["N", 0.1667, 0.1667, 0.2345], ["N", 0.3333, 0.5, 0.2345], ["N", 0.5, 0.8333, 0.2345], ["N", 0.5, 0.3333, 0.2345], ["N", 0.6667, 0.6667, 0.2345], ["N", 0.8333, 1.0, 0.2345], ["N", 0.6667, 0.1667, 0.2345], ["N", 0.8333, 0.5, 0.2345], ["N", 0.0, 0.8333, 0.2345], ["N", 1.0, 0.3333, 0.2345], ["H", 0.3333, 1.0, 0.2562], ["H", 0.1667, 0.1667, 0.2562], ["H", 0.3333, 0.5, 0.2562], ["H", 0.5, 0.8333, 0.2562], ["H", 0.6667, 0.6667, 0.2562], ["H", 0.6667, 0.1667, 0.2562], ["H", 0.8333, 0.5, 0.2562], ["H", 0.0, 0.8333, 0.2562], ["H", 1.0, 0.3333, 0.2562], ["O", 0.6196, 0.3837, 0.8607], ["Y", 0.6053, 0.0171, 0.7444], ["Y", 0.1189, 0.0228, 0.6684], ["O", 0.9914, 0.9448, 0.9622], ["O", 0.4133, 0.1845, 0.7801], ["O", 0.1353, 0.8397, 0.9628], ["O", 0.8076, 0.191, 0.8274], ["O", 0.5081, 0.2977, 0.9064], ["O", 0.7313, 0.01, 0.7795], ["O", 0.052, 0.5318, 0.8202], ["O", 0.6583, 0.3534, 0.9627], ["O", 0.1981, 0.8902, 0.6355], ["B", 0.3965, 0.5966, 0.6485], ["O", 0.6109, 0.4264, 0.6709], ["Y", 0.5767, 0.2243, 0.6738], ["O", 0.0004, 0.6498, 0.904], ["O", 0.0839, 0.7666, 0.8177], ["B", 0.9854, 0.2616, 0.7631], ["O", 0.3008, 0.3433, 0.8698], ["Y", 0.2681, 0.5821, 0.8226], ["B", 0.5405, 0.1971, 0.7906], ["O", 0.8135, 0.0975, 0.6333], ["O", 0.9291, 0.344, 0.7544], ["Y", 0.2539, 0.7028, 0.74], ["O", 0.8343, 0.1138, 0.9028], ["Y", 0.0024, 0.3169, 0.9342], ["O", 0.4628, 0.9675, 0.9597], ["B", 0.329, 0.3435, 0.8408], ["B", 0.89, 0.1553, 0.8127], ["B", 0.0082, 0.6257, 0.8228], ["O", 0.4742, 0.0366, 0.7954], ["B", 0.5388, 0.3122, 0.8379], ["B", 0.5268, 0.3366, 0.9611], ["O", 0.1795, 0.391, 0.9039], ["O", 0.111, 0.7116, 0.7702], ["B", 0.6705, 0.3098, 0.7424], ["Y", 0.4804, 0.7436, 0.8888], ["O", 0.9648, 0.9944, 0.6324], ["O", 0.6549, 0.2447, 0.77], ["O", 0.6181, 0.2203, 0.7209], ["O", 0.3156, 0.62, 0.7775], ["B", 0.2348, 0.5149, 0.687], ["O", 0.3303, 0.136, 0.6363], ["O", 0.0997, 0.2054, 0.6801], ["O", 0.3413, 0.6652, 0.6345], ["O", 0.9916, 0.9682, 0.8986], ["O", 0.3734, 0.8078, 0.8403], ["O", 0.9846, 0.2545, 0.7939], ["B", 0.3545, 0.0463, 0.7871], ["O", 0.408, 0.2823, 0.8332], ["O", 0.028, 0.2034, 0.7443], ["O", 0.6039, 0.2685, 0.8177], ["B", 0.1087, 0.7596, 0.8931], ["O", 0.3191, 0.0378, 0.6881], ["O", 0.7505, 0.4513, 0.7427], ["B", 0.5976, 0.3975, 0.8891], ["B", 0.793, 0.9483, 0.7924], ["O", 0.1646, 0.8955, 0.9039], ["O", 0.1733, 0.2895, 0.6331], ["Y", 0.4104, 0.0593, 0.9133], ["O", 0.9395, 0.6277, 0.7163], ["O", 0.536, 0.6481, 0.7841], ["O", 0.3701, 0.5814, 0.6781], ["B", 0.2985, 0.9331, 0.7058], ["O", 0.4907, 0.7864, 0.7494], ["B", 0.6707, 0.689, 0.7896], ["O", 0.3932, 0.9299, 0.7236], ["B", 0.6284, 0.6208, 0.9044], ["O", 0.1809, 0.3272, 0.9595], ["O", 0.185, 0.5202, 0.7129], ["O", 0.9789, 0.469, 0.9602], ["O", 0.9911, 0.8492, 0.6952], ["O", 0.7033, 0.7637, 0.9009], ["O", 0.6584, 0.8245, 0.9608], ["B", 0.7195, 0.7107, 0.6993], ["O", 0.1804, 0.7488, 0.8699], ["O", 0.7587, 0.0602, 0.7099], ["Y", 0.8262, 0.9547, 0.9355], ["B", 0.1388, 0.805, 0.7905], ["Y", 0.8363, 0.9074, 0.8634], ["B", 0.87, 0.0269, 0.6453], ["B", 0.33, 0.0082, 0.6377], ["O", 0.843, 0.9773, 0.6723], ["O", 0.473, 0.5452, 0.6362], ["O", 0.6353, 0.8874, 0.8577], ["O", 0.7095, 0.2974, 0.6337], ["O", 0.7803, 0.8218, 0.7866], ["O", 0.4085, 0.8455, 0.9177], ["Y", 0.8537, 0.3716, 0.7977], ["B", 0.0279, 0.7615, 0.7057], ["O", 0.8833, 0.6958, 0.9617], ["O", 0.4572, 0.0137, 0.6361], ["O", 0.699, 0.5909, 0.8008], ["O", 0.6252, 0.1179, 0.8889], ["O", 0.8827, 0.0245, 0.8159], ["Y", 0.9713, 0.2933, 0.7074], ["B", 0.8029, 0.5686, 0.7253], ["O", 0.3742, 0.9894, 0.866], ["O", 0.6881, 0.5352, 0.9003], ["O", 0.3478, 0.7095, 0.9603], ["O", 0.2212, 0.9477, 0.7858], ["B", 0.0074, 0.8266, 0.9611], ["B", 0.1227, 0.9967, 0.9056], ["B", 0.6792, 0.552, 0.6578], ["O", 0.7103, 0.8244, 0.7085], ["O", 0.8245, 0.3224, 0.6761], ["B", 0.7898, 0.6327, 0.8236], ["O", 0.4058, 0.2058, 0.9609], ["O", 0.2312, 0.1197, 0.9141], ["O", 0.7128, 0.6772, 0.6715], ["B", 0.768, 0.955, 0.697], ["O", 0.2833, 0.3985, 0.8218], ["O", 0.8636, 0.5586, 0.8244], ["B", 0.1381, 0.3045, 0.6595], ["B", 0.7572, 0.182, 0.9006], ["Y", 0.8455, 0.5109, 0.9323], ["O", 0.7212, 0.6252, 0.7207], ["Y", 0.5763, 0.0348, 0.8438], ["B", 0.2563, 0.4335, 0.88], ["O", 0.8187, 0.3177, 0.9108], ["O", 0.8687, 0.1404, 0.9615], ["O", 0.7297, 0.5634, 0.6302], ["O", 0.5084, 0.4519, 0.9614], ["O", 0.4884, 0.5595, 0.9078], ["B", 0.4069, 0.8352, 0.9472], ["B", 0.8384, 0.3675, 0.6486], ["B", 0.4536, 0.6885, 0.7698], ["Y", 0.3297, 0.3395, 0.9272], ["O", 0.9566, 0.4648, 0.6355], ["B", 0.3039, 0.8517, 0.8583], ["O", 0.3037, 0.5615, 0.8682], ["O", 0.1304, 0.421, 0.6684], ["O", 0.1702, 0.8003, 0.7069], ["O", 0.8094, 0.7286, 0.8424]]}, "structure_after_r2scan": {"lattice_angstrom": [[9.567, 5.524, 0.0], [-9.567, 5.524, 0.0], [0.0, 0.0, 47.037]], "sites_fractional": [["Ga", 0.9939, 0.4967, 0.5976], ["Ga", 0.1671, 0.8376, 0.5976], ["Ga", 0.9949, 0.9982, 0.5952], ["Ga", 0.1638, 0.329, 0.5968], ["Ga", 0.3342, 0.6674, 0.5969], ["Ga", 0.3336, 0.1702, 0.5954], ["Ga", 0.4964, 0.5059, 0.6], ["Ga", 0.6638, 0.8359, 0.5893], ["Ga", 0.4982, 0.0053, 0.5972], ["Ga", 0.6729, 0.3386, 0.5982], ["Ga", 0.8229, 0.659, 0.5976], ["Ga", 0.8277, 0.1609, 0.5961], ["N", 0.1646, 0.6672, 0.5851], ["N", 0.3319, 0.0018, 0.5815], ["N", 0.1642, 0.1632, 0.5823], ["N", 0.328, 0.4974, 0.5831], ["N", 0.4981, 0.8392, 0.5825], ["N", 0.5033, 0.3405, 0.5854], ["N", 0.6607, 0.6673, 0.5826], ["N", 0.8322, 0.9988, 0.5804], ["N", 0.665, 0.167, 0.5829], ["N", 0.833, 0.5012, 0.5819], ["N", 0.994, 0.8283, 0.5848], ["N", 0.9968, 0.3296, 0.5838], ["Ga", 0.1658, 0.6666, 0.5425], ["Ga", 0.3332, 0.0002, 0.541], ["Ga", 0.1669, 0.1666, 0.5411], ["Ga", 0.3327, 0.4993, 0.5419], ["Ga", 0.4981, 0.8346, 0.5406], ["Ga", 0.5015, 0.3352, 0.5426], ["Ga", 0.6658, 0.6648, 0.5409], ["Ga", 0.8345, 0.0013, 0.5396], ["Ga", 0.6661, 0.1667, 0.5417], ["Ga", 0.8333, 0.4996, 0.5414], ["Ga", 0.9991, 0.8318, 0.5422], ["Ga", 0.9999, 0.3332, 0.542], ["N", 0.0, 0.5, 0.5277], ["N", 0.1667, 0.8333, 0.5277], ["N", 0.0, 0.0, 0.5277], ["N", 0.1667, 0.3333, 0.5277], ["N", 0.3333, 0.6667, 0.5277], ["N", 0.3333, 0.1667, 0.5277], ["N", 0.5, 0.5, 0.5277], ["N", 0.6667, 0.8333, 0.5277], ["N", 0.5, 0.0, 0.5277], ["N", 0.6667, 0.3333, 0.5277], ["N", 0.8333, 0.6667, 0.5277], ["N", 0.8333, 0.1667, 0.5277], ["Ga", 0.0, 0.5, 0.4861], ["Ga", 0.1667, 0.8333, 0.4861], ["Ga", 0.0, 0.0, 0.4861], ["Ga", 0.1667, 0.3333, 0.4861], ["Ga", 0.3333, 0.6667, 0.4861], ["Ga", 0.3333, 0.1667, 0.4861], ["Ga", 0.5, 0.5, 0.4861], ["Ga", 0.6667, 0.8333, 0.4861], ["Ga", 0.5, 0.0, 0.4861], ["Ga", 0.6667, 0.3333, 0.4861], ["Ga", 0.8333, 0.6667, 0.4861], ["Ga", 0.8333, 0.1667, 0.4861], ["N", 0.1667, 0.6667, 0.4725], ["N", 0.3333, 1.0, 0.4725], ["N", 0.1667, 0.1667, 0.4725], ["N", 0.3333, 0.5, 0.4725], ["N", 0.5, 0.8333, 0.4725], ["N", 0.5, 0.3333, 0.4725], ["N", 0.6667, 0.6667, 0.4725], ["N", 0.8333, 1.0, 0.4725], ["N", 0.6667, 0.1667, 0.4725], ["N", 0.8333, 0.5, 0.4725], ["N", 0.0, 0.8333, 0.4725], ["N", 1.0, 0.3333, 0.4725], ["Ga", 0.1667, 0.6667, 0.4309], ["Ga", 0.3333, 1.0, 0.4309], ["Ga", 0.1667, 0.1667, 0.4309], ["Ga", 0.3333, 0.5, 0.4309], ["Ga", 0.5, 0.8333, 0.4309], ["Ga", 0.5, 0.3333, 0.4309], ["Ga", 0.6667, 0.6667, 0.4309], ["Ga", 0.8333, 1.0, 0.4309], ["Ga", 0.6667, 0.1667, 0.4309], ["Ga", 0.8333, 0.5, 0.4309], ["Ga", 0.0, 0.8333, 0.4309], ["Ga", 1.0, 0.3333, 0.4309], ["N", 0.0, 0.5, 0.4172], ["N", 0.1667, 0.8333, 0.4172], ["N", 0.0, 0.0, 0.4172], ["N", 0.1667, 0.3333, 0.4172], ["N", 0.3333, 0.6667, 0.4172], ["N", 0.3333, 0.1667, 0.4172], ["N", 0.5, 0.5, 0.4172], ["N", 0.6667, 0.8333, 0.4172], ["N", 0.5, 0.0, 0.4172], ["N", 0.6667, 0.3333, 0.4172], ["N", 0.8333, 0.6667, 0.4172], ["N", 0.8333, 0.1667, 0.4172], ["Ga", 0.0, 0.5, 0.3756], ["Ga", 0.1667, 0.8333, 0.3756], ["Ga", 0.0, 0.0, 0.3756], ["Ga", 0.1667, 0.3333, 0.3756], ["Ga", 0.3333, 0.6667, 0.3756], ["Ga", 0.3333, 0.1667, 0.3756], ["Ga", 0.5, 0.5, 0.3756], ["Ga", 0.6667, 0.8333, 0.3756], ["Ga", 0.5, 0.0, 0.3756], ["Ga", 0.6667, 0.3333, 0.3756], ["Ga", 0.8333, 0.6667, 0.3756], ["Ga", 0.8333, 0.1667, 0.3756], ["N", 0.1667, 0.6667, 0.362], ["N", 0.3333, 1.0, 0.362], ["N", 0.1667, 0.1667, 0.362], ["N", 0.3333, 0.5, 0.362], ["N", 0.5, 0.8333, 0.362], ["N", 0.5, 0.3333, 0.362], ["N", 0.6667, 0.6667, 0.362], ["N", 0.8333, 1.0, 0.362], ["N", 0.6667, 0.1667, 0.362], ["N", 0.8333, 0.5, 0.362], ["N", 0.0, 0.8333, 0.362], ["N", 1.0, 0.3333, 0.362], ["H", 0.3333, 1.0, 0.3403], ["H", 0.1667, 0.1667, 0.3403], ["H", 0.3333, 0.5, 0.3403], ["H", 0.5, 0.8333, 0.3403], ["H", 0.6667, 0.6667, 0.3403], ["H", 0.6667, 0.1667, 0.3403], ["H", 0.8333, 0.5, 0.3403], ["H", 0.0, 0.8333, 0.3403], ["H", 1.0, 0.3333, 0.3403], ["Ga", 0.002, 0.4992, 0.9987], ["Ga", 0.1683, 0.8337, 0.0011], ["Ga", 0.0015, 0.9986, 0.0019], ["Ga", 0.1701, 0.3344, 0.9981], ["Ga", 0.3383, 0.6752, 0.9982], ["Ga", 0.3399, 0.1678, 0.9996], ["Ga", 0.5021, 0.5006, 0.0004], ["Ga", 0.6657, 0.8321, 0.9994], ["Ga", 0.4997, 0.9977, 0.9987], ["Ga", 0.6723, 0.3357, 0.0019], ["Ga", 0.8364, 0.6685, 0.0016], ["Ga", 0.8386, 0.1635, 0.9994], ["N", 0.1677, 0.6659, 0.0129], ["N", 0.3358, 0.0013, 0.0134], ["N", 0.1718, 0.1675, 0.0124], ["N", 0.3364, 0.505, 0.0119], ["N", 0.5025, 0.8362, 0.0142], ["N", 0.5029, 0.334, 0.0149], ["N", 0.668, 0.6651, 0.0134], ["N", 0.8351, 0.9975, 0.0143], ["N", 0.6692, 0.1654, 0.012], ["N", 0.8377, 0.5021, 0.0139], ["N", 0.0017, 0.8331, 0.0158], ["N", 0.0036, 0.3335, 0.0131], ["Ga", 0.1667, 0.6661, 0.0546], ["Ga", 0.3339, 0.0005, 0.055], ["Ga", 0.1677, 0.1673, 0.0546], ["Ga", 0.3335, 0.5012, 0.0542], ["Ga", 0.5001, 0.8337, 0.055], ["Ga", 0.5001, 0.3335, 0.0557], ["Ga", 0.6668, 0.6667, 0.055], ["Ga", 0.8331, 0.9994, 0.0553], ["Ga", 0.6668, 0.1655, 0.0545], ["Ga", 0.8346, 0.5007, 0.0553], ["Ga", 0.0003, 0.8334, 0.0562], ["Ga", 0.0006, 0.3335, 0.0545], ["N", 0.0, 0.5, 0.0688], ["N", 0.1667, 0.8333, 0.0688], ["N", 0.0, 0.0, 0.0688], ["N", 0.1667, 0.3333, 0.0688], ["N", 0.3333, 0.6667, 0.0688], ["N", 0.3333, 0.1667, 0.0688], ["N", 0.5, 0.5, 0.0688], ["N", 0.6667, 0.8333, 0.0688], ["N", 0.5, 0.0, 0.0688], ["N", 0.6667, 0.3333, 0.0688], ["N", 0.8333, 0.6667, 0.0688], ["N", 0.8333, 0.1667, 0.0688], ["Ga", 0.0, 0.5, 0.1104], ["Ga", 0.1667, 0.8333, 0.1104], ["Ga", 0.0, 0.0, 0.1104], ["Ga", 0.1667, 0.3333, 0.1104], ["Ga", 0.3333, 0.6667, 0.1104], ["Ga", 0.3333, 0.1667, 0.1104], ["Ga", 0.5, 0.5, 0.1104], ["Ga", 0.6667, 0.8333, 0.1104], ["Ga", 0.5, 0.0, 0.1104], ["Ga", 0.6667, 0.3333, 0.1104], ["Ga", 0.8333, 0.6667, 0.1104], ["Ga", 0.8333, 0.1667, 0.1104], ["N", 0.1667, 0.6667, 0.124], ["N", 0.3333, 1.0, 0.124], ["N", 0.1667, 0.1667, 0.124], ["N", 0.3333, 0.5, 0.124], ["N", 0.5, 0.8333, 0.124], ["N", 0.5, 0.3333, 0.124], ["N", 0.6667, 0.6667, 0.124], ["N", 0.8333, 1.0, 0.124], ["N", 0.6667, 0.1667, 0.124], ["N", 0.8333, 0.5, 0.124], ["N", 0.0, 0.8333, 0.124], ["N", 1.0, 0.3333, 0.124], ["Ga", 0.1667, 0.6667, 0.1656], ["Ga", 0.3333, 1.0, 0.1656], ["Ga", 0.1667, 0.1667, 0.1656], ["Ga", 0.3333, 0.5, 0.1656], ["Ga", 0.5, 0.8333, 0.1656], ["Ga", 0.5, 0.3333, 0.1656], ["Ga", 0.6667, 0.6667, 0.1656], ["Ga", 0.8333, 1.0, 0.1656], ["Ga", 0.6667, 0.1667, 0.1656], ["Ga", 0.8333, 0.5, 0.1656], ["Ga", 0.0, 0.8333, 0.1656], ["Ga", 1.0, 0.3333, 0.1656], ["N", 0.0, 0.5, 0.1793], ["N", 0.1667, 0.8333, 0.1793], ["N", 0.0, 0.0, 0.1793], ["N", 0.1667, 0.3333, 0.1793], ["N", 0.3333, 0.6667, 0.1793], ["N", 0.3333, 0.1667, 0.1793], ["N", 0.5, 0.5, 0.1793], ["N", 0.6667, 0.8333, 0.1793], ["N", 0.5, 0.0, 0.1793], ["N", 0.6667, 0.3333, 0.1793], ["N", 0.8333, 0.6667, 0.1793], ["N", 0.8333, 0.1667, 0.1793], ["Ga", 0.0, 0.5, 0.2209], ["Ga", 0.1667, 0.8333, 0.2209], ["Ga", 0.0, 0.0, 0.2209], ["Ga", 0.1667, 0.3333, 0.2209], ["Ga", 0.3333, 0.6667, 0.2209], ["Ga", 0.3333, 0.1667, 0.2209], ["Ga", 0.5, 0.5, 0.2209], ["Ga", 0.6667, 0.8333, 0.2209], ["Ga", 0.5, 0.0, 0.2209], ["Ga", 0.6667, 0.3333, 0.2209], ["Ga", 0.8333, 0.6667, 0.2209], ["Ga", 0.8333, 0.1667, 0.2209], ["N", 0.1667, 0.6667, 0.2345], ["N", 0.3333, 1.0, 0.2345], ["N", 0.1667, 0.1667, 0.2345], ["N", 0.3333, 0.5, 0.2345], ["N", 0.5, 0.8333, 0.2345], ["N", 0.5, 0.3333, 0.2345], ["N", 0.6667, 0.6667, 0.2345], ["N", 0.8333, 1.0, 0.2345], ["N", 0.6667, 0.1667, 0.2345], ["N", 0.8333, 0.5, 0.2345], ["N", 0.0, 0.8333, 0.2345], ["N", 1.0, 0.3333, 0.2345], ["H", 0.3333, 1.0, 0.2562], ["H", 0.1667, 0.1667, 0.2562], ["H", 0.3333, 0.5, 0.2562], ["H", 0.5, 0.8333, 0.2562], ["H", 0.6667, 0.6667, 0.2562], ["H", 0.6667, 0.1667, 0.2562], ["H", 0.8333, 0.5, 0.2562], ["H", 0.0, 0.8333, 0.2562], ["H", 1.0, 0.3333, 0.2562], ["O", 0.6184, 0.4094, 0.8616], ["Y", 0.6047, 0.0419, 0.7463], ["Y", 0.1427, 0.0696, 0.6667], ["O", 0.988, 0.9491, 0.9626], ["O", 0.4202, 0.2478, 0.7801], ["O", 0.1344, 0.8468, 0.963], ["O", 0.8135, 0.2271, 0.8325], ["O", 0.5088, 0.3163, 0.9071], ["O", 0.7151, 0.0439, 0.786], ["O", 0.0551, 0.5818, 0.8136], ["O", 0.6574, 0.3639, 0.9624], ["O", 0.2038, 0.9019, 0.6355], ["B", 0.4162, 0.6106, 0.649], ["O", 0.6343, 0.4561, 0.6742], ["Y", 0.588, 0.2482, 0.6763], ["O", 0.9963, 0.6635, 0.9027], ["O", 0.0838, 0.8141, 0.8089], ["B", 0.9844, 0.2919, 0.7663], ["O", 0.2884, 0.3604, 0.8707], ["Y", 0.2617, 0.5978, 0.8206], ["B", 0.5441, 0.2494, 0.789], ["O", 0.8026, 0.0928, 0.6328], ["O", 0.9208, 0.3655, 0.757], ["Y", 0.2695, 0.7263, 0.7352], ["O", 0.8258, 0.1178, 0.9015], ["Y", 0.9969, 0.3232, 0.9346], ["O", 0.4648, 0.9756, 0.9597], ["B", 0.319, 0.3598, 0.8419], ["B", 0.8932, 0.1913, 0.8167], ["B", 0.0103, 0.6758, 0.8149], ["O", 0.4786, 0.0881, 0.7866], ["B", 0.5351, 0.3362, 0.8391], ["B", 0.524, 0.3424, 0.9603], ["O", 0.1756, 0.4152, 0.905], ["O", 0.1551, 0.7838, 0.7628], ["B", 0.683, 0.3537, 0.7417], ["Y", 0.4727, 0.7607, 0.8869], ["O", 0.9595, 0.9958, 0.634], ["O", 0.6667, 0.327, 0.7716], ["O", 0.6216, 0.2431, 0.7242], ["O", 0.2969, 0.625, 0.774], ["B", 0.25, 0.5365, 0.6848], ["O", 0.3381, 0.1477, 0.6351], ["O", 0.1366, 0.2538, 0.6843], ["O", 0.3848, 0.6958, 0.6339], ["O", 0.9898, 0.9876, 0.9009], ["O", 0.3629, 0.8285, 0.8371], ["O", 0.9843, 0.2892, 0.7975], ["B", 0.3591, 0.1059, 0.7816], ["O", 0.4027, 0.3027, 0.8354], ["O", 0.0325, 0.2346, 0.7486], ["O", 0.5975, 0.2899, 0.8189], ["B", 0.0999, 0.7756, 0.891], ["O", 0.3395, 0.0696, 0.6862], ["O", 0.7687, 0.4883, 0.735], ["B", 0.5959, 0.4197, 0.89], ["B", 0.777, 0.9795, 0.7981], ["O", 0.1591, 0.9089, 0.9036], ["O", 0.1572, 0.2739, 0.6343], ["Y", 0.4074, 0.0723, 0.9128], ["O", 0.9596, 0.6607, 0.7096], ["O", 0.5023, 0.6952, 0.7983], ["O", 0.3893, 0.6062, 0.6787], ["B", 0.3197, 0.9565, 0.7011], ["O", 0.4943, 0.8129, 0.7541], ["B", 0.6373, 0.7234, 0.8025], ["O", 0.4171, 0.9492, 0.7176], ["B", 0.6228, 0.6412, 0.9042], ["O", 0.1759, 0.3319, 0.9594], ["O", 0.1883, 0.5322, 0.7099], ["O", 0.9746, 0.4755, 0.9601], ["O", 0.0197, 0.8904, 0.6921], ["O", 0.6953, 0.7844, 0.9009], ["O", 0.6568, 0.8238, 0.9616], ["B", 0.7292, 0.7451, 0.6962], ["O", 0.1654, 0.7708, 0.866], ["O", 0.7712, 0.0881, 0.7143], ["Y", 0.8204, 0.9603, 0.9366], ["B", 0.1561, 0.865, 0.7835], ["Y", 0.8375, 0.9474, 0.866], ["B", 0.8743, 0.0413, 0.6464], ["B", 0.3365, 0.0181, 0.6374], ["O", 0.8769, 0.0402, 0.6757], ["O", 0.465, 0.5294, 0.6376], ["O", 0.6283, 0.9053, 0.8561], ["O", 0.7094, 0.3067, 0.6351], ["O", 0.7503, 0.8462, 0.794], ["O", 0.4008, 0.8551, 0.9175], ["Y", 0.8497, 0.3988, 0.8012], ["B", 0.0519, 0.7957, 0.7002], ["O", 0.8829, 0.7008, 0.9618], ["O", 0.4614, 0.0208, 0.6357], ["O", 0.6601, 0.6276, 0.8158], ["O", 0.62, 0.1305, 0.8881], ["O", 0.8812, 0.0587, 0.819], ["Y", 0.9818, 0.3108, 0.7094], ["B", 0.8251, 0.6082, 0.7194], ["O", 0.3711, 0.0059, 0.8653], ["O", 0.6843, 0.5565, 0.9018], ["O", 0.3447, 0.718, 0.9603], ["O", 0.2253, 0.0099, 0.7812], ["B", 0.0061, 0.8324, 0.9611], ["B", 0.1209, 0.0121, 0.9059], ["B", 0.6922, 0.5737, 0.6582], ["O", 0.708, 0.8538, 0.7041], ["O", 0.8319, 0.3316, 0.6768], ["B", 0.7927, 0.6776, 0.8281], ["O", 0.4055, 0.2101, 0.9606], ["O", 0.2328, 0.1352, 0.9135], ["O", 0.7157, 0.7029, 0.6687], ["B", 0.7814, 0.9921, 0.6981], ["O", 0.2682, 0.4087, 0.8226], ["O", 0.864, 0.6086, 0.8184], ["B", 0.1545, 0.3287, 0.6599], ["B", 0.7522, 0.1909, 0.8996], ["Y", 0.8455, 0.5216, 0.9314], ["O", 0.7534, 0.6781, 0.7179], ["Y", 0.5715, 0.0541, 0.8423], ["B", 0.2462, 0.4537, 0.8803], ["O", 0.8163, 0.3251, 0.9106], ["O", 0.8617, 0.1456, 0.9615], ["O", 0.7394, 0.5748, 0.631], ["O", 0.5015, 0.4555, 0.9612], ["O", 0.4818, 0.5777, 0.9063], ["B", 0.4031, 0.8436, 0.9471], ["B", 0.8414, 0.3742, 0.6491], ["B", 0.4374, 0.7135, 0.7742], ["Y", 0.3263, 0.355, 0.9263], ["O", 0.9587, 0.4683, 0.6355], ["B", 0.2942, 0.8707, 0.8557], ["O", 0.2904, 0.5791, 0.8673], ["O", 0.1618, 0.4555, 0.6626], ["O", 0.1923, 0.8263, 0.7009], ["O", 0.8468, 0.7781, 0.847]]}, "definitions": "The barrier for holes is the channel's valence edge less the insulator's, and that for electrons is the insulator's conduction edge less the channel's. By our own rule, the glass's valence edge passes over one filled level for every 20 anions, which in oxides usually puts it 0.2 to 0.7 eV under the highest, and with nitrogen can put it further. Its conduction edge passes over up to as many empty levels that are spread over fewer than ten atoms.", "run_times": ["r²SCAN and HSE06 on the channel's crystal (4 atoms): 11 s on 16 vCPUs (Intel Xeon).", "melt, quench and vibrations of the glass with PET-MAD, 6 runs (125 atoms): 1,434 to 1,742 s each on 4 vCPUs (Intel Xeon).", "r²SCAN relaxation of the glass in the DFT code, 6 runs (125 atoms): 213 to 490 s each on 16 vCPUs (AMD EPYC, Intel Xeon).", "levels of the glass in the DFT code, once with HSE06 and twice with dielectric-dependent PBE0, 6 runs (125 atoms): 249 to 910 s each on 16 vCPUs (AMD EPYC, Intel Xeon).", "melt and quench of the insulator on the channel with PET-MAD, 10 runs (302 atoms): 720 to 1,773 s each on 16 vCPUs (AMD EPYC, Intel Xeon).", "r²SCAN relaxation of the stack in the DFT code, 10 runs (392 atoms): 512 to 1,611 s each on 16 vCPUs (AMD EPYC, Intel Xeon)."]}